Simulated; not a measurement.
{"formula": "Ag2ZnAuCl6", "space_group": "P1", "property": "effective masses", "method": {"name": "r²SCAN+rVV10 without spin–orbit coupling or phonons, as the bare bands' conductivity masses, averaged over each edge's carriers at 300 K", "program": "The DFT code and BoltzTraP2 26.3.1"}, "notes": ["A carrier's mass is the harmonic mean over directions.", "The distance to the next band is the least at one k-point, among the states within 0.1 eV of the edge.", "Spin–orbit coupling on its heavy atoms can change the masses markedly.", "The moments are held in their order, which a real crystal may have lost at 300 K. Another order, even of nearly the same energy, can halve or double a heavy mass.", "Values are capped at 50 mₑ. A heavier mass is only rough, and the interpolation's noise can make it far too light.", "The remaining notes are on the crystal's structure and ground state.", "Without a U, the gap in r²SCAN+rVV10 of a compound with moments on an open d shell can be several times too narrow.", "r²SCAN+rVV10 can choose the wrong magnetic order, or give one to a crystal that really has none."], "caution": "Some of these results are doubtful; see the notes after them.", "structure": {"cell": {"a": 4.878, "b": 6.401, "c": 8.3, "alpha": 77.81, "beta": 82.79, "gamma": 72.65}, "sites": [["Ag", "1a", 0, 0, 0], ["Ag", "1a", 0.3379, 0.5621, 0.9309], ["Zn", "1a", 0.9886, 0.4389, 0.2996], ["Au", "1a", 0.4652, 0.1246, 0.6053], ["Cl", "1a", 0.174, 0.8617, 0.685], ["Cl", "1a", 0.4091, 0.1481, 0.3171], ["Cl", "1a", 0.4901, 0.121, 0.8954], ["Cl", "1a", 0.7239, 0.4152, 0.5419], ["Cl", "1a", 0.8418, 0.4527, 1.0449], ["Cl", "1a", 1.1376, 0.7451, 0.2684]], "relaxed_in": "r²SCAN+rVV10", "starting_structure": "a calculated one from the Alexandria database"}, "values": {"electron_mass_mₑ": 19, "electron_masses_by_direction_mₑ": {"at 13° from [10−1]": 8.4, "at 18° from [110]": 30, "at 20° from [1−10]": "over 50"}, "electron_density_of_states_mass_mₑ": 15, "effective_density_of_conduction_states_at_300_K_per_cm3": 1.4e+21, "distance_to_the_next_conduction_band_of_its_spin_eV": 1.34, "hole_mass_mₑ": 13, "hole_masses_by_direction_mₑ": {"at 2° from c": 5.6, "at 11° from [110]": 31, "at 17° from [1−10]": "over 50"}, "hole_density_of_states_mass_mₑ": 12, "effective_density_of_valence_states_at_300_K_per_cm3": 1.1e+21, "distance_to_the_next_valence_band_of_its_spin_eV": 0.6}, "ground_state": {"method": "r²SCAN+rVV10", "program": "dft", "energy_above_hull_meV_per_atom": 80, "magnetic_order": "antiferromagnetic"}, "notes_on_the_results": {"notes": ["Electrons: 8.39 mₑ at 13° from [10−1], 30.4 at 18° from [110] and 110 at 20° from [1−10], with a harmonic mean of 18.6. Their density-of-states mass, with all bands and valleys, is 14.7 mₑ. At the edge's own wavevector, the next band of its spin lies 2.74 eV higher. Among the states within 0.1 eV of the edge, that vertical distance falls to about 1.34 eV.", "Holes: 5.58 mₑ at 2° from c, 31.1 at 11° from [110] and 61 at 17° from [1−10], with a harmonic mean of 13.2. Their density-of-states mass, with all bands and valleys, is 12.2 mₑ. At the edge's own wavevector, the next band of its spin lies 0.72 eV lower. Among the states within 0.1 eV of the edge, that vertical distance falls to about 0.60 eV.", "The gap of these bands, 0.75 eV, is well under HSE06's, 1.70, so their edges may be other states than the real ones, or have other shapes.", "The magnetic cell is twice as large as the crystal's primitive cell. That folds the bands, so the next band can be the same one, brought from another wavevector.", "The remaining notes are on the crystal's structure and ground state.", "The crystal's relaxation moved far from the starting structure.", "A non-collinear magnetic order, of which none was calculated, is likely to be lower."], "on_the_method": {"known_error": "We have no test on magnets or on bands as narrow as its electrons' and holes', whose masses depend strongly on the functional, and whose real carriers often hop as small polarons."}}, "run_times": {"this_property": ["r²SCAN+rVV10 single point with band energies, 5 runs (20 atoms, 80 k-points, spin-polarised): from 26 s (bands at 2 k-points) to 99 s (bands at 320 k-points) on 16 vCPUs (AMD EPYC), summing to 5.8 min.", "BoltzTraP2, band interpolation and Boltzmann transport (20 atoms, 4 bands, 329 irreducible k-points): 3 s on 4 vCPUs (AMD EPYC).", "Together these used 93 vCPU-minutes."]}}